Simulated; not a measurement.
{"formula": "Sc4Mg3Zr", "space_group": "P4/mmm", "property": "plasma frequency and Fermi velocity", "method": {"name": "r²SCAN", "program": "The DFT code and BoltzTraP2 26.3.1", "known_error": "In our tests on 28 metals, its plasma frequencies missed the measured ones by 13% in the median and were mostly too high, most of all in the magnets Fe and FeSn, at 1.7 and 2.6 times the measured."}, "notes": ["BoltzTraP2 interpolated the bands from 720 irreducible k-points. The sums over the Fermi surface are at 300 K, without spin–orbit coupling. The plasma frequency is Drude's, unscreened. All electrons are taken to have one mean free path λ, which isn't calculated. Correlations that make electrons heavier are left out."], "structure": {"cell": {"a": 3.276, "c": 17.61}, "sites": [["Sc", "2g", 0, 0, 0.1246], ["Sc", "2g", 0, 0, 0.3763], ["Mg", "1c", 0.5, 0.5, 0], ["Mg", "2h", 0.5, 0.5, 0.2482], ["Zr", "1d", 0.5, 0.5, 0.5]], "relaxed_in": "r²SCAN", "starting_structure": "a calculated one from the Alexandria database"}, "values": {"plasma_frequency_eV": 3.06, "rms_fermi_velocity_1e5_m_per_s": 3.21, "resistivity_times_mean_free_path_1e-16_ohm_m2": 18.6, "lowest_plasma_frequency_eV": 1.8, "highest_plasma_frequency_eV": 3.52, "resistivity_times_mean_free_path_along_best_axis_1e-16_ohm_m2": 14.3, "resistivity_times_mean_free_path_along_worst_axis_1e-16_ohm_m2": 46.7}, "ground_state": {"method": "r²SCAN", "program": "dft", "energy_above_hull_meV_per_atom": 16, "magnetic_order": "none"}, "notes_on_the_results": {"notes": ["The plasma frequency is 3.52 eV in the ab plane and 1.80 along c, with a root mean square of 3.06. On their own k-mesh, these sums have 0.82 states per eV and atom at the Fermi level.", "The resistivity times λ is 14.3 × 10⁻¹⁶ Ω m² in the ab plane and 46.7 along c, with a harmonic mean of 18.6."]}, "run_times": {"this_property": ["r²SCAN single point with band energies (8 atoms, 288 k-points, bands at 56 k-points): 14 s on 4 vCPUs (AMD EPYC).", "r²SCAN single point with band energies, 6 runs (8 atoms, 288 k-points): from 7 s (bands at 128 k-points) to 16 s (bands at 320 k-points) on 16 vCPUs (AMD EPYC), summing to 74 s.", "BoltzTraP2, band interpolation and Boltzmann transport, 4 runs (8 atoms, 8 bands): from 3 s (56 irreducible k-points) to 7 s (720 irreducible k-points) on 4 vCPUs (AMD EPYC), summing to 18 s.", "Together these used 22 vCPU-minutes."]}}